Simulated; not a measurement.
{"material": "amorphous SiO₂/largely crystalline HfO₂ with an oxide layer of 75% Lu and 25% Sr", "family": "dipole layers between amorphous silica and largely crystalline hafnia", "design": {"dopant": "Lu", "codopant": "Sr", "share": 25}, "added_cations_1e14_per_cm2": {"Lu": 5.44, "Sr": 1.81}, "method": "Learned potentials made this structure. NEP89 quenched the two films, and PET-MAD relaxed them, and then, with every mass set to 25 u, melted the middle of the stack at 5000 K, held it at 3200 K for 4.5 ps, cooled it to 1400 K in 9 ps and then to 100 K, and relaxed it. r²SCAN at 500 eV (PAW, Γ point, dipole correction) then relaxed it for up to 12 steps, towards 0.12 eV/Å. Atoms tagged 0 stayed where the potentials put them, and those tagged 2 moved as one body. The undoped stacks' and crystalline oxides' values were calculated beforehand in the DFT code, with the same PAW files. A threshold shift is the vacuum step of a blank, which is the same stack with a layer of HfO₂, less this stack's.", "check_against_measurements": "This method missed its check: for six elements, differences between mean shifts were 0.32 V off, where 0.25 was allowed and predicting no change gives 0.44. That supports a large change's direction, and not its size. The other quantities are unchecked. No measured shift was compared for Lu. Measured with Sr alone, in other stacks: the most negative of five caps of unknown dose (Kirsch et al., Applied Physics Letters, 2008), whose shifts were 0.25 to 0.6 V in size (Sivasubramani et al., VLSI Symposium 2007).", "limits": "There is no silicon channel, gate metal or fixed charge, and the layer was put at the interface by hand. The potentials have no explicit long-range electrostatics. PET-MAD's energies favour large dipoles more than r²SCAN's do, so it probably exaggerates differences between layers. The slab's free faces can set its gap. The melt's height is fixed by an assumed volume for each oxide, which the added thickness mostly repeats.", "note": "This is one small glass. Its step scatters from glass to glass by 0.6 to 1.2 V, depending on the layer, so only the mean of many is a prediction. A state's shares are as the DFT code divides it among the atoms, and another division would give other shares.", "zero_of_the_shifts": "The blank only adds HfO₂ to HfO₂, which should shift nothing, yet its vacuum step lies 0.26 ± 0.05 V from that of the stack with no layer, for an unknown cause. So the zero of these shifts is unsure by about that much, and those from the blank were mostly more negative than the measured ones.", "threshold_shift_of_all_cells_V": {"mean": -0.418, "standard_error": 0.079, "cells": 126, "mean_from_the_stack_with_no_layer": -0.154}, "r2SCAN": {"vacuum_step_hafnia_less_silica_eV": -1.017, "slab_gap_eV": 3.782, "highest_filled_state_shares": {"Si": 0.03, "O": 0.94, "Hf": 0.0, "Lu": 0.0, "Sr": 0.03}, "lowest_empty_state_shares": {"Si": 0.1, "O": 0.64, "Hf": 0.02, "Lu": 0.18, "Sr": 0.05}, "threshold_shift_V": -1.005, "largest_force_left_eV_per_angstrom": 0.095, "dopants": {"Lu": {"effective_coordination_number": 5.01, "oxygen_bond_angstrom": 2.181, "share_of_its_oxygens_on_Si": 0.61, "share_of_its_oxygens_on_Hf": 0.43}, "Sr": {"effective_coordination_number": 3.63, "oxygen_bond_angstrom": 2.497, "share_of_its_oxygens_on_Si": 0.67, "share_of_its_oxygens_on_Hf": 0.33}}, "Si_O_Si_bridges": 41, "oxygens_on_one_Si": 14, "O_O_bonds": 0}, "structure_from_the_learned_potentials": {"cell_angstrom": [10.5, 10.5, 29.0], "elements": "Si O Si O Si O Si Si O O O Si O Si O O O Si O O O O Si O Si O O O O Si O O O O O O Si Si Si Si Si O O O O O Si O O O O O O O O O Si O O O Si Si O O O Si O Si O O Si Si O O Hf Hf O O Hf O Hf O O O O Hf Hf O Hf O Hf O O Hf O O O O O Hf O Hf O O O O Hf O O O O Hf O O Hf O O Hf Hf O O Hf O Hf Hf O Hf O O O Hf O O O Hf O O O O O O Hf Hf O O Lu Sr Lu O O Lu O Lu O Sr Lu O Lu O O O O O", "tags": "0101000011111101111111011001100100101110100001111000001000010100110100101212211221211221122211122111212111112212111122111222121212212212221212221111111111111111111", "positions_angstrom": [[3.743, 9.258, 7.172], [6.511, 0.84, 12.399], [0.996, 9.025, 6.331], [1.396, 3.166, 13.94], [5.669, 6.847, 7.338], [3.729, 0.395, 7.386], [1.188, 6.043, 6.011], [9.689, 3.949, 5.78], [0.814, 8.391, 14.018], [3.393, 7.438, 12.981], [7.384, 1.941, 15.262], [8.646, 0.296, 8.822], [1.41, 7.409, 9.998], [1.011, 4.451, 14.889], [6.398, 7.084, 8.763], [6.49, 4.07, 14.253], [4.888, 0.856, 16.388], [3.041, 5.905, 12.932], [0.299, 4.952, 9.941], [8.342, 9.114, 8.668], [1.514, 4.509, 16.438], [1.486, 0.538, 14.037], [3.985, 4.706, 6.133], [6.348, 8.732, 12.352], [0.691, 1.779, 13.401], [5.349, 4.508, 5.207], [6.988, 3.467, 7.04], [9.226, 0.507, 10.321], [2.096, 5.605, 14.296], [10.188, 5.199, 8.445], [9.614, 4.097, 7.407], [10.235, 9.412, 11.97], [8.946, 6.193, 8.73], [3.477, 3.138, 6.371], [0.038, 6.711, 12.044], [4.702, 2.614, 8.453], [4.605, 9.817, 15.839], [10.24, 8.079, 12.888], [5.968, 4.764, 12.88], [4.295, 1.884, 7.068], [5.543, 10.094, 12.667], [2.595, 9.152, 6.023], [4.532, 5.652, 7.383], [8.241, 4.316, 5.074], [0.747, 9.041, 7.941], [4.166, 10.297, 11.851], [0.983, 6.116, 10.868], [8.038, 7.53, 10.772], [9.626, 1.963, 13.768], [8.18, 1.117, 6.036], [0.695, 7.567, 5.664], [9.844, 1.242, 8.046], [0.072, 10.287, 5.842], [0.232, 5.026, 5.194], [1.417, 10.055, 10.15], [2.716, 5.594, 5.607], [6.854, 4.629, 5.889], [5.634, 1.477, 6.256], [7.288, 1.22, 8.447], [6.625, 9.996, 18.3], [9.772, 1.103, 6.394], [7.425, 7.566, 12.264], [5.046, 8.304, 6.835], [3.22, 8.6, 8.565], [6.733, 6.187, 12.703], [7.965, 7.494, 9.15], [6.85, 6.189, 6.399], [1.727, 8.761, 9.192], [0.929, 5.877, 7.622], [10.278, 2.436, 5.596], [0.159, 0.139, 11.017], [7.044, 1.832, 6.951], [0.013, 1.143, 16.522], [3.061, 2.967, 21.913], [5.349, 1.134, 18.571], [1.812, 6.459, 23.499], [5.915, 4.714, 23.923], [3.031, 9.35, 15.616], [2.771, 9.885, 19.809], [0.666, 4.71, 23.926], [1.813, 2.961, 23.499], [4.198, 1.17, 20.27], [8.31, 2.961, 21.913], [6.906, 1.343, 19.926], [9.303, 3.139, 18.072], [9.724, 8.209, 22.395], [7.062, 2.962, 23.5], [4.097, 6.569, 18.255], [2.774, 2.907, 19.826], [0.668, 8.21, 23.92], [4.475, 8.213, 22.395], [5.589, 9.963, 22.11], [6.924, 4.67, 19.91], [5.378, 4.752, 18.481], [1.275, 2.893, 18.448], [0.668, 1.212, 23.922], [8.309, 6.464, 21.913], [9.434, 1.342, 20.212], [1.704, 4.764, 20.019], [5.502, 8.251, 18.498], [3.108, 4.715, 23.871], [8.047, 6.43, 19.763], [0.338, 6.458, 22.11], [8.659, 7.826, 13.356], [1.634, 8.194, 20.011], [9.405, 9.946, 18.476], [7.981, 9.988, 19.819], [9.426, 8.091, 20.235], [0.34, 2.962, 22.109], [3.059, 9.961, 21.912], [1.392, 9.895, 18.102], [9.725, 4.71, 22.396], [4.216, 4.77, 20.199], [4.673, 4.768, 16.489], [0.218, 1.123, 18.584], [10.23, 8.231, 16.537], [8.359, 1.215, 23.871], [1.811, 9.96, 23.496], [0.108, 8.18, 18.52], [1.693, 1.091, 20.043], [6.938, 8.169, 19.984], [9.725, 1.212, 22.395], [5.917, 1.212, 23.925], [7.061, 6.462, 23.498], [8.074, 3.005, 19.723], [3.11, 8.212, 23.87], [2.806, 6.519, 19.844], [3.109, 1.213, 23.864], [4.215, 8.181, 20.254], [8.356, 4.713, 23.868], [4.475, 4.713, 22.396], [9.499, 4.668, 20.213], [8.36, 8.212, 23.871], [8.309, 9.963, 21.914], [0.336, 4.707, 18.542], [5.589, 2.962, 22.111], [3.06, 6.462, 21.913], [5.918, 8.214, 23.922], [6.544, 3.013, 17.855], [0.336, 9.961, 22.11], [6.677, 6.455, 18.093], [4.477, 1.212, 22.394], [7.063, 9.962, 23.5], [5.588, 6.464, 22.108], [4.353, 4.952, 12.991], [3.012, 6.052, 16.449], [5.035, 1.99, 10.547], [9.201, 2.627, 15.947], [9.9, 4.611, 15.038], [4.128, 2.894, 18.357], [5.589, 2.886, 15.909], [1.515, 6.483, 18.113], [2.825, 9.4, 13.379], [0.719, 1.464, 11.775], [8.46, 6.762, 15.968], [0.917, 9.826, 15.87], [4.121, 9.908, 18.357], [7.596, 2.376, 13.219], [6.408, 3.671, 11.78], [9.414, 6.327, 18.23], [2.238, 5.421, 11.604], [5.402, 8.533, 16.415], [4.961, 9.962, 14.201]]}, "structure_after_r2SCAN": {"cell_angstrom": [10.5, 10.5, 29.0], "elements": "Si O Si O Si O Si Si O O O Si O Si O O O Si O O O O Si O Si O O O O Si O O O O O O Si Si Si Si Si O O O O O Si O O O O O O O O O Si O O O Si Si O O O Si O Si O O Si Si O O Hf Hf O O Hf O Hf O O O O Hf Hf O Hf O Hf O O Hf O O O O O Hf O Hf O O O O Hf O O O O Hf O O Hf O O Hf Hf O O Hf O Hf Hf O Hf O O O Hf O O O Hf O O O O O O Hf Hf O O Lu Sr Lu O O Lu O Lu O Sr Lu O Lu O O O O O", "tags": "0101000011111101111111011001100100101110100001111000001000010100110100101212211221211221122211122111212111112212111122111222121212212212221212221111111111111111111", "positions_angstrom": [[3.743, 9.258, 7.172], [6.449, 0.81, 12.453], [0.996, 9.025, 6.331], [1.42, 2.986, 13.921], [5.669, 6.847, 7.338], [3.729, 0.395, 7.386], [1.188, 6.043, 6.011], [9.689, 3.949, 5.78], [0.81, 8.258, 13.989], [3.394, 7.266, 12.982], [7.432, 1.773, 15.246], [8.647, 0.292, 8.833], [1.444, 7.321, 9.98], [1.022, 4.244, 14.891], [6.398, 7.084, 8.763], [6.482, 3.943, 14.292], [4.972, 0.55, 16.449], [3.033, 5.735, 12.94], [0.296, 4.891, 9.92], [8.337, 9.104, 8.7], [1.528, 4.239, 16.433], [1.522, 0.358, 14.091], [3.985, 4.706, 6.133], [6.415, 8.692, 12.336], [0.722, 1.583, 13.439], [5.349, 4.508, 5.207], [6.988, 3.467, 7.04], [9.238, 0.485, 10.33], [2.089, 5.416, 14.301], [10.188, 5.199, 8.445], [9.614, 4.097, 7.407], [10.165, 9.298, 11.954], [8.946, 6.193, 8.73], [3.477, 3.138, 6.371], [0.042, 6.61, 12.013], [4.702, 2.614, 8.453], [4.663, 9.533, 15.863], [10.222, 7.96, 12.87], [5.97, 4.65, 12.919], [4.295, 1.884, 7.068], [5.558, 10.003, 12.701], [2.595, 9.152, 6.023], [4.532, 5.652, 7.383], [8.241, 4.316, 5.074], [0.747, 9.041, 7.941], [4.166, 10.18, 11.902], [1.006, 6.027, 10.856], [8.022, 7.426, 10.786], [9.661, 1.742, 13.82], [8.18, 1.117, 6.036], [0.695, 7.567, 5.664], [9.844, 1.242, 8.046], [0.072, 10.287, 5.842], [0.232, 5.026, 5.194], [1.399, 9.955, 10.178], [2.716, 5.594, 5.607], [6.854, 4.629, 5.889], [5.634, 1.477, 6.256], [7.288, 1.22, 8.447], [6.685, 9.668, 18.344], [9.772, 1.103, 6.394], [7.414, 7.458, 12.282], [5.046, 8.304, 6.835], [3.22, 8.6, 8.565], [6.665, 6.113, 12.743], [7.962, 7.477, 9.17], [6.85, 6.189, 6.399], [1.722, 8.697, 9.192], [0.929, 5.877, 7.622], [10.278, 2.436, 5.596], [0.141, 0.034, 11.041], [7.044, 1.832, 6.951], [-0.009, 0.819, 16.574], [3.108, 2.625, 21.956], [5.406, 0.808, 18.618], [1.859, 6.117, 23.542], [5.962, 4.372, 23.966], [3.083, 9.111, 15.62], [2.824, 9.561, 19.85], [0.713, 4.368, 23.969], [1.86, 2.62, 23.542], [4.244, 0.83, 20.31], [8.357, 2.619, 21.956], [6.956, 1.024, 19.96], [9.353, 2.844, 18.122], [9.771, 7.868, 22.438], [7.109, 2.62, 23.543], [4.153, 6.246, 18.302], [2.823, 2.571, 19.868], [0.715, 7.868, 23.963], [4.522, 7.872, 22.438], [5.636, 9.621, 22.153], [6.97, 4.342, 19.95], [5.429, 4.433, 18.534], [1.341, 2.566, 18.47], [0.715, 0.87, 23.965], [8.356, 6.123, 21.956], [9.483, 1.015, 20.247], [1.755, 4.427, 20.07], [5.552, 7.927, 18.538], [3.156, 4.373, 23.914], [8.101, 6.106, 19.804], [0.385, 6.116, 22.153], [8.663, 7.67, 13.365], [1.686, 7.867, 20.054], [9.465, 9.6, 18.533], [8.033, 9.658, 19.862], [9.48, 7.746, 20.277], [0.387, 2.62, 22.152], [3.106, 9.619, 21.955], [1.451, 9.58, 18.132], [9.772, 4.368, 22.439], [4.266, 4.442, 20.239], [4.676, 4.451, 16.538], [0.268, 0.796, 18.631], [10.327, 7.897, 16.566], [8.406, 0.873, 23.914], [1.858, 9.618, 23.54], [0.173, 7.847, 18.566], [1.735, 0.763, 20.09], [6.986, 7.84, 20.022], [9.772, 0.87, 22.438], [5.964, 0.87, 23.968], [7.108, 6.121, 23.541], [8.125, 2.681, 19.773], [3.157, 7.87, 23.913], [2.858, 6.188, 19.894], [3.156, 0.872, 23.908], [4.268, 7.85, 20.292], [8.403, 4.371, 23.911], [4.522, 4.371, 22.439], [9.55, 4.339, 20.262], [8.407, 7.87, 23.914], [8.356, 9.622, 21.957], [0.385, 4.375, 18.608], [5.636, 2.62, 22.154], [3.107, 6.12, 21.956], [5.965, 7.873, 23.965], [6.6, 2.705, 17.874], [0.383, 9.619, 22.152], [6.731, 6.133, 18.129], [4.524, 0.87, 22.437], [7.11, 9.62, 23.543], [5.636, 6.122, 22.151], [4.342, 4.773, 12.995], [3.057, 5.775, 16.491], [4.984, 1.991, 10.594], [9.256, 2.366, 15.993], [9.907, 4.385, 15.037], [4.186, 2.565, 18.406], [5.629, 2.599, 15.947], [1.573, 6.145, 18.173], [2.857, 9.232, 13.397], [0.745, 1.321, 11.815], [8.515, 6.471, 15.992], [0.955, 9.546, 15.906], [4.178, 9.583, 18.397], [7.651, 2.29, 13.228], [6.455, 3.593, 11.801], [9.468, 6.004, 18.268], [2.234, 5.284, 11.594], [5.429, 8.229, 16.436], [5.018, 9.759, 14.233]]}, "run_times": ["melt and quench of 2 cells with the learned potential PET-MAD, 64 runs (163 atoms): 2,035 to 5,457 s each on 4 vCPUs (AMD EPYC, Intel Xeon).", "r²SCAN relaxation, 127 runs (163 atoms): 138 to 1,285 s each on 16 vCPUs (AMD EPYC, Intel Xeon).", "HSE06 single point, 4 runs (163 atoms): 678 to 1,212 s each on 16 vCPUs (Intel Xeon)."]}